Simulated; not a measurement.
{"formula": "NaCrGe2O6", "space_group": "C2/c", "property": "magnetic ground state among collinear orders", "method": {"name": "r²SCAN+U (U = 1 eV on Cr)", "program": "dft", "known_error": "On oxides and halides with a U in our tests, it told rightly whether a magnet has a net moment or is an antiferromagnet in 158 of 184, missed measured ordered moments by 0.3 μB on average, and gave an order to 10 of 11 that really have none. Its competing phases and elements may have used one too. Put on one zero, their energies agreed within 0.13 meV per atom in nine of ten, but about one magnetic run in fifty ended in another state."}, "notes": ["The moments are spins alone, and a site's is that within a sphere whose radius is about 0.4 of its atom's shortest bond.", "In our tests on oxides, the gap in r²SCAN with a U missed measured ones by 0.5 eV on average, and was about as often too wide as too narrow."], "caution": "Some of these results are doubtful; see the notes after them.", "values": {"magnetic_order": "ferromagnetic", "kind_of_order_is_decided_in_this_method": false, "net_moment_μB_per_formula_unit": 3.0, "magnetisation_T": 0.31, "site_moments_μB": {"Cr": 2.43}, "list_of_orders": [{"order": "parallel spins", "energy_meV_per_magnetic_atom": 0}, {"order": "spins opposed in none of the Cr–Cr pairs at 3.14 Å and half at 5.68 Å", "energy_meV_per_magnetic_atom": 0.3}, {"order": "spins opposed in none of the Cr–Cr pairs at 3.14 Å and all at 5.68 Å", "energy_meV_per_magnetic_atom": 0.8}, {"order": "spins opposed in 1/4 of the Cr–Cr pairs at 3.14 Å and 3/4 at 5.68 Å", "energy_meV_per_magnetic_atom": 1.6}, {"order": "spins opposed in all of the Cr–Cr pairs at 3.14 Å and all at 5.68 Å", "energy_meV_per_magnetic_atom": 5.1}]}, "structure": {"cell": {"a": 9.94, "b": 8.828, "c": 5.461, "beta": 107.35}, "sites": [["Na", "4e", 0, 0.1955, 0.25], ["Cr", "4e", 0, 0.588, 0.25], ["Ge", "8f", 0.2097, 0.0967, 0.772], ["O", "8f", 0.1055, 0.4176, 0.1285], ["O", "8f", 0.1369, 0.0167, 0.9975], ["O", "8f", 0.1394, 0.2739, 0.6849]], "relaxed_in": "r²SCAN+U (U = 1 eV on Cr)", "starting_structure": "a measured one from the Crystallography Open Database"}, "measured": ["The measured magnetic order is ferromagnetic, at 1.5 K, by neutron diffraction, on a powder (Tian et al., Physical Review B, 2019).", "A real order can be non-collinear, or repeat over a longer distance than any of the few arrangements that are calculated."], "ground_state": {"method": "r²SCAN+U", "program": "dft", "energy_above_hull_meV_per_atom": 0}, "notes_on_the_results": {"notes": ["By their coarse meshes of k-points, the list's energies can be several meV off.", "The magnetic order is undecided, since the lowest states are too close to rank with confidence. One of them has opposed spins and no net moment, and the values are for another.", "This is the lowest state found from 12 collinear starts. The list's distances and energies, per Cr, are from rougher runs with fewer k-points, on the structure relaxed from parallel spins. With the full k-points, and relaxed only where that promised a gain, the best other state lies 0.3 meV per Cr higher. The gap depends on the order: in r²SCAN+U and on the same k-points, another state, with opposed spins and no net moment, has a gap that is 0.12 eV wider. In the rougher runs, an opposed order at +2.9 meV per Cr has a gap in r²SCAN+U that is 0.35 eV wider than parallel spins'. The list leaves out further states, from +2.6 up."]}}